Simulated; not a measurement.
{"formula": "Mn3PS8", "space_group": "R-3m", "property": "refractive index and optical absorption", "method": {"name": "r²SCAN+rVV10 by independent particles, moved to HSE06's gap, without excitons, local fields, phonons or spin–orbit coupling", "program": "dft", "known_error": "We have no test on magnets, and in our tests on 54 other crystals with direct gaps over 1.2 eV, it missed the refractive index measured below the gap by 3% on average."}, "notes": ["In a magnet one shift for all transitions is crude, and those within an ion's own shell, which colour many such crystals, are missing. Local fields would lower the index and the absorption most for light polarised perpendicular to its layers. In our tests on four layered semiconductors, that index less the one within the layers was 0.2 to 0.6 too high, so a large birefringence may be half the real one, and a small one many times too small or of the wrong sign.", "HSE06 can hold up moments and open a false gap in a compound that is really a metal, as many with one d electron or a mixed valence are.", "The onsets share the error of HSE06's gap. In our tests on 44 magnetic insulators of 3d metals, HSE06 missed the measured gap, mostly an edge of absorption, by 0.7 eV on average, and was usually too wide.", "The remaining notes are on the crystal's structure and ground state.", "Without a U, the gap in r²SCAN+rVV10 of a compound with moments on an open d shell can be several times too narrow.", "r²SCAN+rVV10 can choose the wrong magnetic order, or give one to a crystal that really has none."], "structure": {"cell": {"a": 6.658, "c": 17.195}, "sites": [["Mn", "9d", 0.5, 0, 0.5], ["P", "3b", 0, 0, 0.5], ["S", "6c", 0, 0, 0.2434], ["S", "18h", 0.1642, 0.8358, 0.5744]], "relaxed_in": "r²SCAN+rVV10", "starting_structure": "a calculated one from the Alexandria database"}, "values": {"refractive_index_at_long_wavelengths": 4.51, "electronic_permittivity": 20.3, "refractive_index_at_589_nm": 3.27, "refractive_index_at_589_nm_by_polarisation": {"across c": 3.19, "along c": 3.58}, "birefringence_at_long_wavelengths": 1.824, "birefringence_at_589_nm": 0.397, "abbe_number": null, "onset_of_direct_absorption_at_1_per_μm_eV": 0.42, "onset_above_band_gap_eV": 0.11, "onset_of_direct_absorption_at_10_per_μm_eV": 0.72, "direct_absorption_at_589_nm_per_μm": 31, "efficiency_of_an_ideal_solar_cell_0.5_μm_thick_by_direct_absorption_percent": 5.1}, "ground_state": {"method": "r²SCAN+rVV10", "program": "dft", "energy_above_hull_meV_per_atom": 29, "magnetic_order": "antiferromagnetic"}, "notes_on_the_results": {"notes": ["Every transition is moved down by 0.10 eV, which makes the least direct gap 0.34 eV, as in HSE06. The band gap in HSE06 is 0.30 eV, and without phonons nothing is absorbed between the two.", "The transition across r²SCAN+rVV10's least direct gap is weak: its Kane energy 2|p|²/m is 0.02 eV, as a mean over polarisations (0.01 across c and 0.05 along c). That is summed over the 2 transitions within about 0.03 eV of the lowest. The first transition at that point whose mean Kane energy is 1 eV or more lies 1.52 eV higher.", "Some polarisation reaches 1 per μm at 0.41 eV, and at 0.60 eV all of them do, a spread of 0.19 eV. By axis, it is first reached at 0.41 eV across c and 0.60 eV along c.", "Up to 7 eV, the mean ε₂, smoothed, has peaks of 20 at 0.8 eV, 15 at 1.8 eV, 10 at 3.3 eV and 8.5 at 5.0 eV.", "Light of 589 nm lies above the direct gap, so the index there is the real part of a complex one, which we haven't tested and which can change fast with the wavelength. The mean index doesn't rise from 656 nm to 486, where it is 3.23 and 2.70, so it has no Abbe number.", "Sunlight (AM1.5G) offers 68.9 mA/cm² above the band gap of 0.30 eV, of which a film 500 nm thick on a mirror, with no reflection at its front, absorbs 66.5. With only the radiative loss of a perfect absorber with that gap, a film's efficiency would be 5.1%."]}, "run_times": {"this_property": ["HSE06 single point with band energies (24 atoms, 25 k-points, bands at 4 k-points, spin-polarised): 63 s on 16 vCPUs (AMD EPYC).", "PBEsol+U single point, 6 runs (24 atoms, 16 k-points, spin-polarised): 10 to 27 s each on 4 vCPUs (AMD EPYC), summing to 94 s.", "PBEsol+U search for the lowest filling of the orbitals (24 atoms, 16 k-points, spin-polarised, light settings): 23 s on 4 vCPUs (AMD EPYC).", "HSE06 single point with band energies (24 atoms, 25 k-points, bands at 4 k-points, spin-polarised): 3.7 min on 32 vCPUs (AMD EPYC).", "r²SCAN+rVV10 single point with independent-particle optics, 2 runs (24 atoms, 108 k-points, spin-polarised): 34 s (1 k-point for the optics, 59 empty bands) and 25 min (117 empty bands) on 16 vCPUs (AMD EPYC).", "Together these used 9.2 vCPU-hours."]}}